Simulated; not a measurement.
{"formula": "Ca3Ag4Zn2", "space_group": "C2/m", "property": "Bader charges", "method": {"name": "r²SCAN, with Bader's analysis of the density", "program": "our DFT code", "known_error": "In our tests on over 100 crystals, our DFT code's and VASP's mean charges of an element differed by 0.01 e in the median, and by about 0.3 e at most, in perchlorates, where our DFT code's match a calculation with all the electrons."}, "notes": ["A Bader charge is not an oxidation state: in a salt it's usually smaller, and in an alloy it also counts how the atoms share the space.", "Our own script averages the atoms' charges, and gives any maximum of the density on a bond between two like atoms of a non-metal or metalloid to those atoms.", "Electrons between the atoms, as in an electride, count as an atom's unless the density has a maximum there."], "values": {"mean_charges_e": {"Ca": 1.4, "Ag": -0.9, "Zn": -0.29}, "mean_basin_volumes_Å3": {"Ca": 14.9, "Ag": 29.0, "Zn": 21.7}}, "structure": {"cell": {"a": 10.808, "b": 4.629, "c": 8.78, "beta": 111.64}, "sites": [["Ca", "2a", 0, 0, 0], ["Ca", "4i", 0.3575, 0, 0.313], ["Ag", "4i", 0.0908, 0, 0.416], ["Ag", "4i", 0.2765, 0, 0.9293], ["Zn", "4i", 0.3436, 0, 0.6738]], "relaxed_in": "r²SCAN", "starting_structure": "a calculated one from the Alexandria database"}, "ground_state": {"method": "r²SCAN", "program": "our DFT code", "energy_above_hull_meV_per_atom": 21, "magnetic_order": "none"}, "run_times": {"this_property": ["Our DFT code, r²SCAN single point with Bader charges (9 atoms, 480 k-points): 15 s on 16 vCPUs (AMD EPYC)."]}}